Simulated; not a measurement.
{"formula": "CuMg14NiO16", "space_group": "Pmmm", "property": "relaxed structure and formation energy", "method": {"name": "r²SCAN+U (U = 3 eV on Cu and 2.4 eV on Ni)", "program": "dft", "known_error": "On oxides, oxysalts and halides of mono- and divalent Cu in our tests, each left out of the fit of its elements' energies, it missed measured formation enthalpies by 0.02 eV per atom on average. Its competing phases and elements may have used any of our builds. Put on one zero, their energies agreed within 0.13 meV per atom in nine of ten, but about one magnetic run in fifty ended in another state."}, "notes": ["A learned potential took the relaxation's first steps, and DFT finished it. No distortion of lower symmetry was looked for, except any that an order of spins or orbitals brings, so the crystal may be unstable against one.", "The hull is built from a list of measured and predicted phases of these elements, in the same method. Most of those were relaxed by a learned potential and then loosely by DFT, which in a few left the potential's cell as it was.", "The energies of the metals with a U, and of O₂, F₂ and Cl₂, each have a shift that is fitted to measured formation enthalpies.", "A label such as Mg1 counts that element's sites, in the structure's order.", "The formation energy is relative to Cu's fitted energy, hcp Mg, Ni's fitted energy and O₂'s fitted energy.", "In our tests on ten oxides and oxychlorides of divalent Cu, the gap in r²SCAN with a U missed measured ones by 0.4 eV on average, and was from 1.0 too narrow to 0.4 too wide.", "r²SCAN+U can choose the wrong magnetic order, or give one to a crystal that really has none.", "Where Cu is beyond divalent, the gap and the moments can be false: r²SCAN with a U gave both to LaCuO₃, whose films are paramagnetic metals (Wang et al., arXiv:2504.07369, 2025).", "With a U, an order of the d orbitals can distort a crystal far more than it really does."], "caution": "Some of these results are doubtful; see the notes after them.", "values": {"formation_energy_eV_per_atom": -2.784, "energy_above_hull_meV_per_atom": 13, "band_gap_eV": 1.43, "density_g_per_cm3": 4.01, "volume_Å3_per_atom": 9.29, "magnetic_order": "antiferromagnetic", "kind_of_order_is_decided_in_this_method": true, "net_moment_μB_per_formula_unit": 0.0, "dimensions_of_bonding": 3, "is_polar": false, "nearest_neighbours_Å": {"Mg–O": 2.03, "Cu–O": 2.04, "Ni–O": 2.07}, "neighbours": {"Cu": "6 O (2 at 2.04, 2 at 2.10 and 2 at 2.21 Å) [CuO₆ octahedron]", "Mg1, Mg3 and Mg6": "6 O at 2.03 to 2.13 Å [MgO₆ octahedron]", "Mg2, Mg4, Mg5 and Mg7": "6 O at 2.07 to 2.14 Å [MgO₆ octahedron]", "Ni": "6 O (2 at 2.07, 2 at 2.10 and 2 at 2.15 Å) [NiO₆ octahedron]", "O1": "4 Mg (2 at 2.07 and 2 at 2.13 Å) and 2 Cu at 2.10 Å", "O2, O3 and O9": "6 Mg at 2.08 to 2.13 Å", "O4": "4 Mg (2 at 2.08 and 2 at 2.11 Å) and 2 Ni at 2.10 Å", "O5": "1 Cu at 2.04 Å and 5 Mg (2 at 2.10, 1 at 2.13 and 2 at 2.14 Å)", "O6 and O8": "1 Ni at 2.07 to 2.15 Å and 5 Mg at 2.09 to 2.10 Å", "O7": "5 Mg (1 at 2.03, 2 at 2.07 and 2 at 2.10 Å) and 1 Cu at 2.21 Å"}, "shortest_distances_of_other_pairs_Å": {"Cu–Mg": 2.95, "Mg–Mg": 2.95, "Mg–Ni": 2.96}, "lowest_mixture_of_other_formulas": [{"formula": "MgO", "space_group": "Fm-3m", "share_of_atoms": 0.688, "formation_energy_eV_per_atom": -3.047, "structure_is_from": "the Materials Project"}, {"formula": "Mg3NiO4", "space_group": "Pm-3m", "share_of_atoms": 0.25, "formation_energy_eV_per_atom": -2.607, "structure_is_from": "the Materials Project"}, {"formula": "CuO", "space_group": "C2/c", "share_of_atoms": 0.062, "formation_energy_eV_per_atom": -0.813, "structure_is_from": "the Materials Project"}], "energy_above_that_mixture_meV_per_atom": 13}, "structure": {"cell": {"a": 4.2, "b": 8.347, "c": 8.478}, "sites": [["Cu", "1a", 0, 0, 0], ["Mg", "1c", 0, 0, 0.5], ["Mg", "1e", 0, 0.5, 0], ["Mg", "2o", 0.5, 0.2476, 0], ["Mg", "2p", 0.5, 0.2508, 0.5], ["Mg", "2s", 0.5, 0, 0.2512], ["Mg", "2t", 0.5, 0.5, 0.2511], ["Mg", "4u", 0, 0.2483, 0.2518], ["Ni", "1g", 0, 0.5, 0.5], ["O", "1b", 0.5, 0, 0], ["O", "1d", 0.5, 0, 0.5], ["O", "1f", 0.5, 0.5, 0], ["O", "1h", 0.5, 0.5, 0.5], ["O", "2m", 0, 0.2443, 0], ["O", "2n", 0, 0.2516, 0.5], ["O", "2q", 0, 0, 0.2604], ["O", "2r", 0, 0.5, 0.2465], ["O", "4v", 0.5, 0.2503, 0.2495]], "relaxed_in": "r²SCAN+U (U = 3 eV on Cu and 2.4 eV on Ni)", "before_relaxation": {"source": "a calculated one from the Materials Project", "space_group": "P4/mmm", "cell": {"a": 8.521, "c": 4.244}, "sites": [["Cu", "1a", 0, 0, 0], ["Mg", "2f", 0, 0.5, 0], ["Mg", "4j", 0.2499, 0.2499, 0], ["Mg", "4m", 0.2498, 0, 0.5], ["Mg", "4o", 0.2513, 0.5, 0.5], ["Ni", "1c", 0.5, 0.5, 0], ["O", "1b", 0, 0, 0.5], ["O", "1d", 0.5, 0.5, 0.5], ["O", "2e", 0, 0.5, 0.5], ["O", "4k", 0.2496, 0.2496, 0.5], ["O", "4l", 0.254, 0, 0], ["O", "4n", 0.2496, 0.5, 0]]}}, "notes_on_the_results": {"notes": ["The crystal's relaxation began in space group P4/mmm with 32 atoms in the primitive cell, and didn't keep that symmetry.", "Through its 6 O, Cu shares edges with 12 Mg, and corners with 2 Cu (Cu–O–Cu 180°) and 4 Mg. Through its 6 O, each Mg shares edges with 0 to 2 Cu, 10 to 12 Mg and 0 to 2 Ni, and corners with 0 to 2 Cu, 2 to 6 Mg (Mg–O–Mg 176 to 180°) and 0 to 2 Ni. Through its 6 O, Ni shares edges with 12 Mg, and corners with 4 Mg and 2 Ni (Ni–O–Ni 180°).", "Occupations of the d shells' natural orbitals, out of 1 for each spin, with U = 3 eV on Cu and 2.4 eV on Ni: Cu, majority 1.00 × 3, 0.99 × 2 and minority 1.00 × 4, 0.34; Ni, majority 1.00 × 4, 0.99 and minority 1.00 × 3, 0.17, 0.15.", "The electrons with a U may settle in several states, and this is the lowest that a search found in this cell. The orbitals with a U have less symmetry than the starting structure, and the atoms were free to follow.", "Whether the band gap is direct is left open, since the calculated cell, of 64 atoms, is nearly 32 copies of a smaller one, whose bands it folds together."]}, "run_times": {"relaxation_and_ground_state": ["The learned potential PET-OMat, first guess at the structure, which DFT may not use (32 atoms): 6 s on 4 vCPUs (AMD EPYC).", "r²SCAN+U single point, 7 runs (32 atoms, 32 k-points): from 13 s (light settings) to 34 s (spin-polarised) on 4 vCPUs (AMD EPYC), summing to 2.9 min.", "r²SCAN+U single point, 8 runs (spin-polarised, light settings): from 14 s (64 atoms, 16 k-points) to 34 s (128 atoms, 8 k-points) on 16 vCPUs (AMD EPYC), summing to 2.7 min.", "r²SCAN+U search for the lowest filling of the orbitals, 3 runs (spin-polarised, light settings): from 39 s (64 atoms, 4 k-points) to 8.3 min (32 atoms, 8 k-points) on 4 vCPUs, summing to 11 min.", "r²SCAN+U relaxation, 6 runs (spin-polarised): from 23 s (32 atoms, 32 k-points, 5 steps) to 62 s (64 atoms, 96 k-points, 2 steps) on 16 vCPUs (AMD EPYC), summing to 3.7 min.", "r²SCAN+U single point with band energies, 2 runs (64 atoms, 96 k-points, spin-polarised): 47 s (bands at 15 k-points) and 94 s (bands at 43 k-points) on 16 vCPUs (AMD EPYC).", "Together these used 3.3 vCPU-hours."]}}